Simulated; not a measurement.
{"formula": "YSc2Sb", "space_group": "Cmcm", "property": "a calculation that gave no result", "of": {"calculation": "magnetocrystalline anisotropy", "settings": {"functional": "r2SCAN", "self-consistent": false}}, "method": {"name": "magnetocrystalline anisotropy, for the crystal as relaxed in r²SCAN+rVV10", "program": "dft"}, "caution": "The crystal's structure or ground state is in some doubt; see the notes after the results.", "structure": {"cell": {"a": 4.063, "b": 11.573, "c": 8.802}, "sites": [["Y", "4c", 0, 0.0543, 0.25], ["Sc", "8f", 0, 0.3639, 0.0487], ["Sb", "4c", 0, 0.7626, 0.25]], "relaxed_in": "r²SCAN+rVV10", "starting_structure": "a calculated one from the Alexandria database"}, "ground_state": {"method": "r²SCAN+rVV10", "program": "dft", "energy_above_hull_meV_per_atom": 87, "magnetic_order": "antiferromagnetic", "kind_of_order_is_decided_in_this_method": false}, "notes_on_the_results": {"notes": ["The anisotropy is not settled, since the spins' response to spin–orbit coupling could not be solved.", "The remaining notes are on the crystal's structure and ground state.", "Another structure of this formula, one from Alexandria in space group Cmcm too but with its atoms arranged differently, lies 68 meV per atom below the crystal.", "The magnetic order is undecided, since the lowest states are too close to rank with confidence. DFT often gives a metal weak moments that the real one lacks, so this one's may not be real."]}, "run_times": {"this_calculation": ["r²SCAN single point with force-theorem magnetic anisotropy, stopped by an error, 2 runs (16 atoms, 162 k-points, spin-polarised): 5.7 to 7.1 min each on 16 vCPUs (Intel Xeon)."]}}